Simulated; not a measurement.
{"formula": "Pa2Pu3ZrN6", "space_group": "C2/m", "property": "Bader charges", "method": {"name": "r²SCAN, with Bader's analysis of the density", "program": "our DFT code", "known_error": "In our tests on over 100 crystals, our DFT code's and VASP's mean charges of an element differed by 0.01 e in the median, and by about 0.3 e at most, in perchlorates, where our DFT code's match a calculation with all the electrons."}, "notes": ["A Bader charge is not an oxidation state: in a salt it's usually smaller, and in an alloy it also counts how the atoms share the space.", "Our own script averages the atoms' charges, and gives any maximum of the density on a bond between two like atoms of a non-metal or metalloid to those atoms.", "Electrons between the atoms, as in an electride, count as an atom's unless the density has a maximum there.", "The values leave out spin–orbit coupling.", "The remaining notes are on the crystal's structure and ground state.", "Few compounds of Pa have been made, so a missing competing phase is likelier than usual.", "A partly filled 5f shell has several states in r²SCAN, and a calculation can end in one that is up to 0.1 eV per atom above the lowest, with another gap and another ranking of the magnetic orders. In our tests, r²SCAN's volumes for metals with moments on plutonium ran from 6% too small to 10% too large.", "The ground state's moments on plutonium are the spins alone, without the orbital moments that spin–orbit coupling brings. The real moments on plutonium, and their order, may be quite different, and in many such metals they vanish.", "DFT can miss strong correlation in the 5f bands of protactinium and plutonium, so the real states at the Fermi level may be quite different.", "r²SCAN can give a metal moments that are too large, or that the real one lacks, and can choose the wrong order."], "caution": "The crystal's structure or ground state is in some doubt; see the notes after the results.", "structure": {"cell": {"a": 5.973, "b": 10.343, "c": 6.066, "beta": 109.11}, "sites": [["Pa", "4g", 0, 0.1666, 0], ["Pu", "2c", 0, 0, 0.5], ["Pu", "4h", 0, 0.335, 0.5], ["Zr", "2b", 0, 0.5, 0], ["N", "4i", 0.247, 0, 0.2225], ["N", "8j", 0.2368, 0.3362, 0.2199]], "relaxed_in": "r²SCAN", "starting_structure": "a calculated one from the Alexandria database"}, "values": {"mean_charges_e": {"Pa": 2.19, "Pu": 1.41, "Zr": 2.06, "N": -1.78}, "mean_basin_volumes_Å3": {"Pa": 16.9, "Pu": 19.0, "Zr": 12.0, "N": 12.4}}, "ground_state": {"method": "r²SCAN", "program": "our DFT code", "energy_above_hull_meV_per_atom": 2, "magnetic_order": "ferromagnetic", "kind_of_order_is_decided_in_this_method": false}, "notes_on_the_results": {"notes": ["The remaining notes are on the crystal's structure and ground state.", "The magnetic order is undecided, since the lowest states are too close to rank with confidence.", "Spin–orbit coupling takes the ground state's density of states at the Fermi level from 0.32 to 0.44 per eV per atom."]}, "run_times": {"this_property": ["Our DFT code, r²SCAN single point with Bader charges (12 atoms, 648 k-points, spin-polarised): 1.9 min on 16 vCPUs (Intel Xeon)."]}}